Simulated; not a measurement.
{"formula": "CdGaBrCl4", "space_group": "C2/m", "property": "refractive index and optical absorption", "method": {"name": "r²SCAN+rVV10 by independent particles, moved to HSE06's gap, without excitons, local fields, phonons or spin–orbit coupling", "program": "dft", "known_error": "In our tests on 54 crystals with direct gaps over 1.2 eV, it missed the refractive index measured below the gap by 3% on average, while Abbe numbers were about a quarter too high, and absorption near the edge was often only half the measured."}, "notes": ["Local fields would lower the index and the absorption most for light polarised perpendicular to its chains.", "The onsets rest on HSE06's gap, which is too narrow in such halides, and leave out excitons, which lower a real edge and so take back part of that error. In our tests on five, that gap lay from 1.5 eV under the measured edge of absorption to 0.3 above it.", "The remaining notes are on the crystal's structure and ground state.", "The gap of a halide in r²SCAN+rVV10 is typically 25 to 35% too narrow, by our tests."], "values": {"refractive_index_at_long_wavelengths": 1.66, "electronic_permittivity": 2.76, "refractive_index_at_589_nm": 1.69, "refractive_index_at_589_nm_by_polarisation": {"along b": 1.66, "at 24° from c": 1.69, "at 29° from a": 1.72}, "birefringence_at_long_wavelengths": 0.064, "birefringence_at_589_nm": 0.069, "abbe_number": 33, "onset_of_direct_absorption_at_1_per_μm_eV": 4.51, "onset_above_band_gap_eV": 0.25, "onset_of_direct_absorption_at_10_per_μm_eV": 5.52, "direct_absorption_at_589_nm_per_μm": 0, "efficiency_of_an_ideal_solar_cell_0.5_μm_thick_by_direct_absorption_percent": 0.0}, "structure": {"cell": {"a": 14.489, "b": 7.182, "c": 9.155, "beta": 94.97}, "sites": [["Cd", "4i", 0.1052, 0, 0.0966], ["Ga", "4i", 0.3615, 0, 0.7192], ["Br", "4i", 0.0597, 0, 0.8131], ["Cl", "4i", 0.3287, 0, 0.4892], ["Cl", "4i", 0.5027, 0, 0.8051], ["Cl", "8j", 0.2138, 0.2606, 0.1812]], "relaxed_in": "r²SCAN+rVV10", "starting_structure": "a calculated one from the Alexandria database"}, "ground_state": {"method": "r²SCAN+rVV10", "program": "dft", "energy_above_hull_meV_per_atom": 94, "magnetic_order": "none"}, "notes_on_the_results": {"notes": ["Every transition is moved up by 0.83 eV, which makes the least direct gap 4.35 eV, as in HSE06. The band gap in HSE06 is 4.26 eV, and without phonons nothing is absorbed between the two.", "The transition across r²SCAN+rVV10's least direct gap, at Γ, is forbidden or nearly so: its Kane energy 2|p|²/m is under 0.01 eV. The first transition at that point whose mean Kane energy is 1 eV or more lies 0.56 eV higher.", "Some polarisation reaches 1 per μm at 4.41 eV, and at 5.20 eV all of them do, a spread of 0.79 eV. The first polarisation lies along b and the last at 43° from c, 90° apart.", "Up to 11 eV, the mean ε₂, smoothed by 0.1 eV, has peaks of 1.8 at 6.7 eV, 4.0 at 9.0 eV and 3.3 at 9.9 eV."]}, "run_times": {"this_property": ["HSE06 single point with band energies (14 atoms, 18 k-points, bands at 5 k-points): 32 s on 16 vCPUs (Intel Xeon).", "r²SCAN+rVV10 single point with independent-particle optics (14 atoms, 36 k-points, 150 bands, k·p interpolation between the k-points): 38 s on 4 vCPUs (AMD EPYC).", "r²SCAN+rVV10 single point with independent-particle optics (14 atoms, 36 k-points, 1 k-point for the optics, 39 empty bands): 25 s on 4 vCPUs (AMD EPYC).", "Together these used 13 vCPU-minutes."]}}